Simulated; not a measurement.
{"formula": "NaAuThTe3", "space_group": "Cmcm", "property": "band gap", "method": {"name": "HSE06, without phonons or spin–orbit coupling, but for the values that name the coupling", "program": "dft", "known_error": "In our tests on 150 semiconductors to which it gave 1 to 4 eV, HSE06 missed the measured gap by 0.3 eV on average, and was up to about 1 eV too narrow in ionic ones."}, "notes": ["The change that spin–orbit coupling makes to the gap is from HSE06 made self-consistent with it.", "In our tests on 16 gaps under 4 eV, HSE06 with the coupling was 0.2 eV narrower than measured on average, and it can be 1 eV narrower in an ionic crystal."], "structure": {"cell": {"a": 4.361, "b": 14.803, "c": 11.414}, "sites": [["Na", "4c", 0, 0.2296, 0.25], ["Au", "4c", 0, 0.5262, 0.25], ["Th", "4a", 0, 0, 0], ["Te", "4c", 0, 0.9068, 0.25], ["Te", "8f", 0, 0.3556, 0.5631]], "relaxed_in": "r²SCAN+rVV10", "starting_structure": "a calculated one from the Open Quantum Materials Database"}, "values": {"band_gap_eV": 1.35, "gap_type": "direct", "valence_top_at": "Γ", "conduction_bottom_at": "Γ", "least_direct_gap_eV": 1.35, "band_gap_with_spin_orbit_eV": 1.2, "least_direct_gap_with_spin_orbit_eV": 1.2}, "ground_state": {"method": "r²SCAN+rVV10", "program": "dft", "energy_above_hull_meV_per_atom": 15, "band_gap_eV": 1.1, "band_gap_with_spin_orbit_eV": 1.0, "magnetic_order": "none"}, "run_times": {"this_property": ["HSE06 single point with band energies (12 atoms, 48 k-points, bands at 3 k-points): 84 s on 16 vCPUs (Intel Xeon).", "HSE06 single point (12 atoms, 12 k-points): 8 s on 16 vCPUs (AMD EPYC).", "HSE06+SOC single point (12 atoms, 12 k-points): 74 s on 16 vCPUs (AMD EPYC).", "Together these used 44 vCPU-minutes."]}}